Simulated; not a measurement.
{"formula": "SrS3", "space_group": "Aea2", "property": "point defect", "of": {"defect": "O on S's site", "site": ["S", "8b", 0.1394, 0.1673, 0.6405]}, "method": {"name": "r²SCAN+rVV10 supercell at one k-point, searched from several starting structures in PBEsol, corrected for its size, and set against HSE06's band edges", "program": "VASP 6.6.1, with our DFT code for the band edges and the permittivity, and pydefect 0.10.1 for the correction"}, "notes": ["Charges from +2 to −2 were calculated, in a supercell of 48 atoms whose images lie 10.6 Å apart. There, at one mean-value k-point, away from Γ, VASP relaxed 17 defect structures with PBEsol, and then, with r²SCAN+rVV10, the best at each charge that the defect held. A relaxation stops, often at its first step in the second functional, once it is predicted to gain under 4 meV more in the first or 8 meV in the second, and that gain is counted. One that runs out of steps may have up to 50 meV left. The size correction (after Kumagai and Oba) uses a static permittivity of 8.0 to 15.8 by axis. Of two sites it is on the one that is lowest at a charge of 0, by 1.40 eV in PBEsol. Its other charges were started only there, and on another site its levels may differ.", "O₂ is taken as no richer than at 1000 K and 1 bar, and all else is at 0 K.", "An electron that might trap itself beside it wasn't sought. Only the nearest neighbours are listed, so longer bonds may be left out.", "The remaining notes are on the crystal's structure and ground state.", "A real form can lie above another if it is made at high pressure or temperature. DFT can also misrank two forms, as r²SCAN puts rutile above anatase, and hcp Co above bcc.", "The gap in r²SCAN+rVV10 is typically 20 to 30% too narrow, by our tests."], "caution": "Some of these results are doubtful; see the notes after them.", "values": {"host_band_gap_eV": 2.02, "stable_charges": [0], "further_charges_may_be_stable": true, "transition_levels": [], "formation_energy_with_fermi_level_at_valence_band_top_eV": {"0": 1.14}, "formation_energy_with_fermi_level_in_mid_gap_eV": 1.14, "growth_for_these_energies": {"favours_the_defect": "most", "chemical_potentials_from_elements_at_0_K_eV": {"O": -2.48, "S": 0.0}, "in_equilibrium_with": ["the phases into which the crystal would decompose, in its place", "elemental S", "solid SrS from the Materials Project", "solid SrSO₄ from the Materials Project"]}}, "structure": {"cell": {"a": 6.825, "b": 8.121, "c": 7.088}, "sites": [["Sr", "4a", 0, 0, 0], ["S", "4a", 0, 0, 0.4635], ["S", "8b", 0.1394, 0.1673, 0.6405]], "relaxed_in": "r²SCAN+rVV10", "starting_structure": "a calculated one from the Materials Project"}, "ground_state": {"method": "r²SCAN+rVV10", "program": "our DFT code", "energy_above_hull_meV_per_atom": 22, "magnetic_order": "none"}, "notes_on_the_results": {"notes": ["Aligned by the mean electrostatic potential, HSE06's valence-band top lies 0.41 eV below r²SCAN+rVV10's, and its conduction-band bottom 0.34 eV above r²SCAN+rVV10's, whose gap is 1.27 eV with the supercell's settings. Unless it is said below, a deep level stays put while those edges move, so its depth changes by that edge's shift.", "At a charge of 0, it has 1 S at 1.65 Å, where S had 1 S at 2.08 Å, and lies 0.3 Å off the site. At a charge of −2, it has 4 Sr at 2.42 to 2.51 Å, where S had 1 S at 2.08 Å (of which 1 S is now 3.35 Å away), and lies 1.1 Å off the site, and 3 Sr atoms have moved 0.8 to 0.9 Å towards the defect's site.", "These energies put the crystal 22 meV per atom above its competing phases of other formulas, which is within the functional's error, so it is taken as level with them, which narrows the chemical potentials' range or fixes them.", "The following capture's numbers are only for information, and aren't settled, since the energy of one of its two charges isn't. At a charge of −1 the defect can capture an electron from the conduction-band bottom, which frees 1.15 eV. The atoms then move, by 21.1 amu^½ Å in mass-weighted distance, and give 0.69 eV to phonons, so the emission peaks at 0.46 eV. By the forces that set off that motion, the phonons' mean energy is 27 meV, and so the Huang–Rhys factor is 26. That makes the band 0.32 eV wide at half its height in the cold, and 0.46 eV at 300 K. The two states' parabolas cross 0.08 eV up, which is the classical barrier to capture without light. Any error in HSE06's gap passes into these energies. This capture is at the level (−1/−2), 0.87 eV above the valence-band top and 1.15 eV below the conduction-band bottom. That isn't among the levels above, since the state at a charge of −1 misses being stable by 0.15 eV where it comes nearest. In that state, with one unpaired electron and 82% of the atoms' spin on two S, it has 1 S at 1.65 Å, where S had 1 S at 2.08 Å, and lies 0.4 Å off the site, and one Sr atom has moved 1.0 Å towards the defect's site.", "At a charge of −2, but for the move of the conduction-band bottom to HSE06's, electrons are bound hardly more deeply than in the perfect crystal, if at all, and may lie on the host. So that charge isn't counted. Whether a charge more negative than 0 is stable isn't known, since that turns on an energy that this method can't give.", "These numbers aren't settled, and are only for information. With the Fermi level at the valence-band top, the formation energy came out at 2.32 eV at a charge of −1 and 3.19 eV at −2. Counted from the valence-band top, the runs put the level (0/−2) at 1.03 eV.", "The remaining notes are on the crystal's structure and ground state.", "Another structure of this formula, one built by analogy with a form of BaS₃, in space group P-42_1m, lies 10 meV per atom below the crystal."], "on_the_method": {"known_error": "This sort of defect wasn't checked systematically, but donors' levels deeper than 0.1 eV were 0.4 eV from measured ones on average, and anion vacancies' 0.6 eV; formation energies were 0.5 eV off for Schottky and Frenkel pairs, nearly all in halides, and a like calculation of neutral oxygen vacancies was 0.8 eV off."}}, "run_times": {"this_property": ["Our DFT code, r²SCAN single point, 2 runs (8 atoms): 5 s (60 k-points) and 8 s (192 k-points) on 4 vCPUs.", "Our DFT code, r²SCAN single point with band energies (8 atoms, 60 k-points, bands at 79 k-points): 7 s on 16 vCPUs (Intel Xeon).", "Our DFT code, r²SCAN single point with band energies (8 atoms, 60 k-points, bands at 15 k-points): 7 s on 4 vCPUs (AMD EPYC 9R45).", "Our DFT code, HSE06 single point with band energies (8 atoms, 108 k-points, bands at 2 k-points): 58 s on 16 vCPUs (AMD EPYC).", "Our DFT code, r²SCAN single point with band energies (8 atoms, 108 k-points, bands at 4 k-points): 9 s on 4 vCPUs (AMD EPYC).", "Our DFT code, r²SCAN DFPT Γ-point phonons, permittivity and Born charges with their ground state (8 atoms, 128 k-points, further k-points of its own for the field's response): 31 s on 16 vCPUs (AMD EPYC).", "Our DFT code, r²SCAN DFPT Γ-point phonons with their ground state (8 atoms, 500 k-points): 40 s on 16 vCPUs (AMD EPYC).", "pydefect, finite-size charge corrections, 19 runs: 2 to 5 s each on 4 vCPUs, summing to 51 s.", "Its runs, timed or not, include those on the perfect crystal, and any on an element, but not those behind its hull of competing phases."]}}